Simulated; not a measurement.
{"formula": "FeVO4", "space_group": "Cmcm", "property": "shifts of the vibrations at Γ with pressure", "method": {"name": "harmonic modes at Γ, from force constants by displacements in r²SCAN+U, in cells with 2% less and more volume, with the shape and atoms relaxed, in the same magnetic order", "program": "The DFT code, with our own scripts for the modes and their slopes", "known_error": "We haven't tested a magnet's slopes against measurement, but in 14 insulators without moments, half of 62 measured slopes, all under 10 cm⁻¹ per GPa, were met within 0.4."}, "notes": ["A Grüneisen parameter is −d ln ν/d ln V, and a slope is that times the frequency over the bulk modulus, both at zero pressure and 0 K.", "In our tests, two codes' Grüneisen parameters differed by up to 0.15 for lines above 170 cm⁻¹, and mostly by up to 0.4 for those from 90 to 150, and none under 90 was compared. For a line near 90 cm⁻¹ that pressure softens fast, they were −5.9 and −4.4.", "Polar modes are taken at their transverse frequencies.", "The remaining notes are on the crystal's structure and ground state.", "In our tests on oxides, the gap in r²SCAN with a U missed measured ones by 0.5 eV on average, and was about as often too wide as too narrow.", "r²SCAN+U can choose the wrong magnetic order, or give one to a crystal that really has none."], "values": {"highest_mode_slope_cm-1_per_GPa": 1.7, "highest_mode_gruneisen_parameter": 0.18, "least_gruneisen_parameter_of_modes_from_50_cm-1": -0.09, "modes": [{"frequency_cm-1": 155, "symmetry": "Au", "allowed_in": "neither Raman nor infrared", "gruneisen_parameter": 1.8, "slope_cm-1_per_GPa": 2.9, "kinetic_energy_and_motion": "Fe 99%"}, {"frequency_cm-1": 159, "symmetry": "B1u", "allowed_in": "infrared", "gruneisen_parameter": 0.0, "slope_cm-1_per_GPa": -0.1, "kinetic_energy_and_motion": "Fe 63%, O 36%"}, {"frequency_cm-1": 160, "symmetry": "B3g", "allowed_in": "Raman", "gruneisen_parameter": 0.6, "slope_cm-1_per_GPa": 1.0, "kinetic_energy_and_motion": "O 54%, V 46%; shifts VO₄ groups"}, {"frequency_cm-1": 175, "symmetry": "B1u", "allowed_in": "infrared", "gruneisen_parameter": 1.72, "slope_cm-1_per_GPa": 3.2, "kinetic_energy_and_motion": "Fe 68%, V 23%"}, {"frequency_cm-1": 189, "symmetry": "B1g", "allowed_in": "Raman", "gruneisen_parameter": -0.09, "slope_cm-1_per_GPa": -0.2, "kinetic_energy_and_motion": "O 75%, V 25%"}, {"frequency_cm-1": 206, "symmetry": "B3u", "allowed_in": "infrared", "gruneisen_parameter": -0.08, "slope_cm-1_per_GPa": -0.2, "kinetic_energy_and_motion": "O 78%, Fe 21%; turns VO₄ groups"}, {"frequency_cm-1": 220, "symmetry": "B1g", "allowed_in": "Raman", "gruneisen_parameter": 1.62, "slope_cm-1_per_GPa": 3.8, "kinetic_energy_and_motion": "O 73%, V 27%"}, {"frequency_cm-1": 227, "symmetry": "Ag", "allowed_in": "Raman", "gruneisen_parameter": 0.5, "slope_cm-1_per_GPa": 1.2, "kinetic_energy_and_motion": "V 54%, O 46%; shifts VO₄ groups"}, {"frequency_cm-1": 227, "symmetry": "Au", "allowed_in": "neither Raman nor infrared", "gruneisen_parameter": 0.2, "slope_cm-1_per_GPa": 0.5, "kinetic_energy_and_motion": "O 100%"}, {"frequency_cm-1": 273, "symmetry": "B2g", "allowed_in": "Raman", "gruneisen_parameter": 1.78, "slope_cm-1_per_GPa": 5.1, "kinetic_energy_and_motion": "O 100%; turns VO₄ groups"}, {"frequency_cm-1": 273, "symmetry": "B2u", "allowed_in": "infrared", "gruneisen_parameter": 0.75, "slope_cm-1_per_GPa": 2.2, "kinetic_energy_and_motion": "Fe 70%, O 24%"}, {"frequency_cm-1": 290, "symmetry": "B3u", "allowed_in": "infrared", "gruneisen_parameter": 1.93, "slope_cm-1_per_GPa": 5.9, "kinetic_energy_and_motion": "O 55%, Fe 43%; stretches Fe–O"}, {"frequency_cm-1": 331, "symmetry": "B3u", "allowed_in": "infrared", "gruneisen_parameter": 0.19, "slope_cm-1_per_GPa": 0.7, "kinetic_energy_and_motion": "O 72%, V 26%; bends VO₄ groups"}, {"frequency_cm-1": 339, "symmetry": "B2u", "allowed_in": "infrared", "gruneisen_parameter": 0.05, "slope_cm-1_per_GPa": 0.2, "kinetic_energy_and_motion": "Fe 67%, V 21%"}, {"frequency_cm-1": 351, "symmetry": "B1u", "allowed_in": "infrared", "gruneisen_parameter": 1.8, "slope_cm-1_per_GPa": 6.7, "kinetic_energy_and_motion": "O 73%, Fe 26%; turns VO₄ groups"}, {"frequency_cm-1": 366, "symmetry": "Ag", "allowed_in": "Raman", "gruneisen_parameter": 0.13, "slope_cm-1_per_GPa": 0.5, "kinetic_energy_and_motion": "O 94%; bends VO₄ groups"}, {"frequency_cm-1": 371, "symmetry": "B3g", "allowed_in": "Raman", "gruneisen_parameter": 0.91, "slope_cm-1_per_GPa": 3.5, "kinetic_energy_and_motion": "O 78%, V 22%; bends VO₄ groups"}, {"frequency_cm-1": 375, "symmetry": "B2g", "allowed_in": "Raman", "gruneisen_parameter": 0.93, "slope_cm-1_per_GPa": 3.7, "kinetic_energy_and_motion": "O 100%; bends VO₄ groups"}, {"frequency_cm-1": 388, "symmetry": "B2u", "allowed_in": "infrared", "gruneisen_parameter": 0.3, "slope_cm-1_per_GPa": 1.2, "kinetic_energy_and_motion": "O 69%, Fe 18%; bends VO₄ groups"}, {"frequency_cm-1": 396, "symmetry": "B1g", "allowed_in": "Raman", "gruneisen_parameter": 0.34, "slope_cm-1_per_GPa": 1.4, "kinetic_energy_and_motion": "O 89%; bends VO₄ groups"}, {"frequency_cm-1": 396, "symmetry": "B1u", "allowed_in": "infrared", "gruneisen_parameter": 1.01, "slope_cm-1_per_GPa": 4.2, "kinetic_energy_and_motion": "O 78%; bends VO₄ groups"}, {"frequency_cm-1": 402, "symmetry": "Au", "allowed_in": "neither Raman nor infrared", "gruneisen_parameter": 1.81, "slope_cm-1_per_GPa": 7.7, "kinetic_energy_and_motion": "O 99%; stretches Fe–O"}, {"frequency_cm-1": 409, "symmetry": "Ag", "allowed_in": "Raman", "gruneisen_parameter": 0.19, "slope_cm-1_per_GPa": 0.8, "kinetic_energy_and_motion": "O 93%; bends VO₄ groups"}, {"frequency_cm-1": 424, "symmetry": "B2u", "allowed_in": "infrared", "gruneisen_parameter": 0.84, "slope_cm-1_per_GPa": 3.8, "kinetic_energy_and_motion": "O 90%; bends VO₄ groups"}, {"frequency_cm-1": 437, "symmetry": "B3g", "allowed_in": "Raman", "gruneisen_parameter": 1.45, "slope_cm-1_per_GPa": 6.7, "kinetic_energy_and_motion": "O 100%; stretches Fe–O"}, {"frequency_cm-1": 643, "symmetry": "B3u", "allowed_in": "infrared", "gruneisen_parameter": 0.9, "slope_cm-1_per_GPa": 6.1, "kinetic_energy_and_motion": "O 57%, V 41%; stretches V–O antisymmetrically"}, {"frequency_cm-1": 645, "symmetry": "B1g", "allowed_in": "Raman", "gruneisen_parameter": 0.97, "slope_cm-1_per_GPa": 6.6, "kinetic_energy_and_motion": "O 63%, V 37%; stretches V–O antisymmetrically"}, {"frequency_cm-1": 730, "symmetry": "B2u", "allowed_in": "infrared", "gruneisen_parameter": 0.75, "slope_cm-1_per_GPa": 5.8, "kinetic_energy_and_motion": "O 79%, V 20%; stretches V–O"}, {"frequency_cm-1": 748, "symmetry": "Ag", "allowed_in": "Raman", "gruneisen_parameter": 0.79, "slope_cm-1_per_GPa": 6.2, "kinetic_energy_and_motion": "O 77%, V 23%; stretches V–O antisymmetrically"}, {"frequency_cm-1": 847, "symmetry": "B1u", "allowed_in": "infrared", "gruneisen_parameter": 0.3, "slope_cm-1_per_GPa": 2.7, "kinetic_energy_and_motion": "O 67%, V 33%; stretches V–O antisymmetrically"}, {"frequency_cm-1": 916, "symmetry": "B3g", "allowed_in": "Raman", "gruneisen_parameter": 0.28, "slope_cm-1_per_GPa": 2.7, "kinetic_energy_and_motion": "O 69%, V 31%; stretches V–O antisymmetrically"}, {"frequency_cm-1": 923, "symmetry": "Ag", "allowed_in": "Raman", "gruneisen_parameter": 0.19, "slope_cm-1_per_GPa": 1.8, "kinetic_energy_and_motion": "O 91%; stretches V–O"}, {"frequency_cm-1": 927, "symmetry": "B2u", "allowed_in": "infrared", "gruneisen_parameter": 0.18, "slope_cm-1_per_GPa": 1.7, "kinetic_energy_and_motion": "O 88%; stretches V–O"}], "bulk_modulus_GPa": 95, "percent_change_of_axes_for_1_percent_of_volume": {"a": 0.08, "b": 0.49, "c": 0.43}}, "measured": ["Measured on VFeO4 (P2/c): bulk modulus 174 GPa (high-pressure powder XRD)."], "structure": {"cell": {"a": 5.606, "b": 8.255, "c": 6.191}, "sites": [["Fe", "4a", 0, 0, 0], ["V", "4c", 0, 0.3573, 0.25], ["O", "8f", 0, 0.2382, 0.0341], ["O", "8g", 0.2363, 0.977, 0.25]], "relaxed_in": "r²SCAN+U (U = 2.5 eV on Fe and 1 eV on V)", "starting_structure": "a measured one from the Crystallography Open Database"}, "ground_state": {"method": "r²SCAN+U", "program": "dft", "energy_above_hull_meV_per_atom": 4, "magnetic_order": "antiferromagnetic"}, "notes_on_the_results": {"notes": ["A separate calculation of its harmonic spectrum, by frozen waves, found no imaginary mode at its own wavevectors."]}, "run_times": {"this_property": ["r²SCAN+U relaxation in a fixed cell, 6 runs (24 atoms, 144 k-points, spin-polarised): from 17 s (1 step) to 50 s (5 steps) on 16 vCPUs (AMD EPYC), summing to 3.8 min.", "r²SCAN+U finite-difference Γ-point phonons with their ground state, 3 runs (24 atoms, 72 k-points, spin-polarised): 5.0 to 16 min each on 16 vCPUs, summing to 28 min.", "Together these used 8.4 vCPU-hours."]}}